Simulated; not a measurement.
{"pair": "Na–Tc", "atomic_numbers": [11, 43], "series": ["Short-range repulsion between Na and another atom", "Short-range repulsion between Tc and another atom"], "about": "The energy of two neutral atoms as they're pushed together, over that of the separate atoms in the same method. It sets how an ion scatters and slows in plasma etching, sputtering and implantation. Each value is that of the lowest electronic state found with the nuclei at rest. A real collision can be too fast to stay in that state, and can eject electrons, and in a solid the neighbours change the last few eV.", "method": "All-electron calculations in PySCF, spin-unrestricted, with scalar relativity (spin-free X2C), Gaussian nuclei, density fitting and no spin–orbit coupling. The basis is Dyall's uncontracted all-electron triple-zeta one, to which we added even-tempered diffuse functions, and d and f functions in its gaps. It has no counterpoise correction. Of the functionals, r²SCAN is the main one, and only ωB97M-V has a term for dispersion.", "search": "At each distance r²SCAN searched the spins and the numbers of filled σ, π, δ and φ orbitals, in the like double-zeta basis, with real orbitals and the symmetry C2v. It moved one electron at a time, tried the neighbouring distances' configurations and orbitals, and tried opposite spins on the two atoms. The other methods ranked up to twelve of its configurations within 2 eV of its lowest, in that basis. Its own lowest few and each of theirs were then run in the triple-zeta basis, where each method gives its lowest. They all start from r²SCAN's orbitals, so they can miss a state that it puts higher or lacks, as where Hartree–Fock would part the two spins further, or slide into another of the same symmetry. No solution's stability was tested, so one may be a saddle point, and too high. For each free atom, up to eight within 2 eV were run in every method. A d-block atom was also run from every high-spin filling of its s and d orbitals, and of their hybrids. Under about 100 eV, Hartree–Fock then made a like search of its own for the pair, and gives the lower of its two results. MP2 and CCSD(T) weren't run on that search's states. Since r²SCAN doesn't keep Tc's d⁵s², every method, with MP2 and CCSD(T), was also run under about 15 eV from the free atoms' Hartree–Fock orbitals, with Tc in that state and any spins opposed, and gives its lowest result.", "correlated_methods": "CCSD(T) is unrestricted MP2 in the triple-zeta basis, plus the difference between CCSD(T) and MP2 in the double-zeta one, without its highest empty orbitals. For the pair it's the lowest over the configurations that are lowest in r²SCAN, ωB97M-V or MP2. A run with an amplitude over 0.6 has broken down, and isn't counted, for the pair or for an atom. CCSD(T) also needs the same Hartree–Fock determinant in both bases. So under 100 eV it isn't given where a jump in the difference between their MP2 correlation energies suggests otherwise, as at about 0.2% of points. MP2 and CCSD(T) correlate the outer 34 of the 54 electrons, and are given only at distances where a gap still lies between those and the rest. In MP2 tests of four heavy pairs that freeze shallow shells, that raised the repulsion by up to 4% at 20 to 110 eV, and by up to 16% at a few eV.", "formulas": "ZBL, Kr–C and Molière aren't calculations of this pair. They're the general screened Coulomb formulas that simulators of sputtering and implantation use, with the last two on Firsov's screening length, as in SDTrimSP's manual (Mutzke et al., report IPP 2019-02).", "numerical_checks": "A sample of 89 pairs was searched again, about twice as widely. Atoms with open d shells are the hardest to search, and there is one such atom in 39 of those pairs, and two in 14. Of the sample's 1845 distances, the second search was over 0.05 eV lower at 5 (at worst by 0.08 eV, for Mg–La at 2.2 Å, or 4% of its energy of 2.11 eV), and the first at 4 (at worst by 0.12 eV, for Br–Zr at 2 Å, or 7.1% of its energy of -1.67 eV). At 24 test geometries of 12 pairs, a much finer grid, exact integrals on the same density, and dropping fewer nearly dependent functions each moved r²SCAN's repulsion by at most 0.004 eV, and at most 0.7%.", "lab_check": "This sort of pair hasn't been checked against measurements, which we have only for pairs of noble gases. Pairs of noble gases missed our check against 26 curves of 14 pairs, which were fitted to the scattering of fast beams between 1954 and 1974, and mostly come from one review (Leonas, Sov. Phys. Usp. 15, 266 (1973)). At the middles of those curves, from 0.4 to 78 eV, r²SCAN's closest approach is off by a mean 5.4% (the mark was 5%, the signed mean is +3.7% and the worst 13%), CCSD(T)'s by 5.4% and the ZBL formula's by 9.7%. In its changes between pairs, of a mean 0.61 Å, r²SCAN is off by 21% (the mark was a third), with the right sign in 219 of the 222 over 0.1 Å.", "doubts": ["Some of these results are doubtful; see the notes after them."], "free_atoms_in_r²SCAN": {"Na": {"spin": 1, "highest_filled_level_eV": -3.11}, "Tc": {"spin": 5, "highest_filled_level_eV": -3.62}}, "energies_eV": [{"distance_Å": 0.2, "r²SCAN": 8865.9, "LDA": 8850.2, "PBE0": 8863.5, "ωB97M-V": 8866.8, "Hartree–Fock": 8878.1, "ZBL": 8723.7, "Kr–C": 8647.5, "Molière": 8383.5}, {"distance_Å": 0.25, "r²SCAN": 5470.7, "LDA": 5457.7, "PBE0": 5468.9, "ωB97M-V": 5471.5, "Hartree–Fock": 5481.2, "MP2": 5473.0, "CCSD(T)": 5474.7, "ZBL": 5409.8, "Kr–C": 5412.5, "Molière": 5350.6}, {"distance_Å": 0.3, "r²SCAN": 3560.9, "LDA": 3549.7, "PBE0": 3559.3, "ωB97M-V": 3561.5, "Hartree–Fock": 3569.9, "MP2": 3561.9, "CCSD(T)": 3563.3, "ZBL": 3548.7, "Kr–C": 3584.2, "Molière": 3645.8}, {"distance_Å": 0.35, "r²SCAN": 2440.8, "LDA": 2430.8, "PBE0": 2439.4, "ωB97M-V": 2441.3, "Hartree–Fock": 2448.9, "MP2": 2441.5, "CCSD(T)": 2442.8, "ZBL": 2426.7, "Kr–C": 2470.0, "Molière": 2600.7}, {"distance_Å": 0.4, "r²SCAN": 1748.1, "LDA": 1739.0, "PBE0": 1747.0, "ωB97M-V": 1748.6, "Hartree–Fock": 1755.4, "MP2": 1748.8, "CCSD(T)": 1750.1, "ZBL": 1714.3, "Kr–C": 1754.3, "Molière": 1917.2}, {"distance_Å": 0.45, "r²SCAN": 1284.5, "LDA": 1276.9, "PBE0": 1283.5, "ωB97M-V": 1285.0, "Hartree–Fock": 1291.3, "MP2": 1285.1, "CCSD(T)": 1286.0, "ZBL": 1243.3, "Kr–C": 1276.2, "Molière": 1447.7}, {"distance_Å": 0.5, "r²SCAN": 944.3, "LDA": 938.1, "PBE0": 943.2, "ωB97M-V": 944.4, "Hartree–Fock": 948.1, "MP2": 944.4, "CCSD(T)": 944.6, "ZBL": 921.3, "Kr–C": 947.1, "Molière": 1112.9}, {"distance_Å": 0.6, "r²SCAN": 517.8, "LDA": 513.1, "PBE0": 516.9, "ωB97M-V": 517.6, "Hartree–Fock": 519.9, "MP2": 517.3, "CCSD(T)": 517.3, "ZBL": 532.5, "Kr–C": 547.2, "Molière": 683.2}, {"distance_Å": 0.7, "r²SCAN": 304.0, "LDA": 300.1, "PBE0": 303.2, "ωB97M-V": 303.6, "Hartree–Fock": 305.9, "MP2": 303.6, "CCSD(T)": 303.5, "ZBL": 324.2, "Kr–C": 332.5, "Molière": 434.1}, {"distance_Å": 0.8, "r²SCAN": 191.9, "LDA": 188.0, "PBE0": 191.3, "ωB97M-V": 191.4, "Hartree–Fock": 194.9, "MP2": 192.4, "CCSD(T)": 191.9, "ZBL": 205.1, "Kr–C": 210.0, "Molière": 282.4}, {"distance_Å": 0.9, "r²SCAN": 125.6, "LDA": 122.1, "PBE0": 125.1, "ωB97M-V": 125.4, "Hartree–Fock": 129.8, "MP2": 126.0, "CCSD(T)": 126.0, "ZBL": 133.7, "Kr–C": 136.6, "Molière": 186.8}, {"distance_Å": 1.0, "r²SCAN": 83.27, "LDA": 80.18, "PBE0": 82.87, "ωB97M-V": 83.17, "Hartree–Fock": 87.55, "MP2": 83.59, "CCSD(T)": 83.71, "ZBL": 89.23, "Kr–C": 90.94, "Molière": 125.2}, {"distance_Å": 1.1, "r²SCAN": 55.35, "LDA": 52.56, "PBE0": 55.01, "ωB97M-V": 55.26, "Hartree–Fock": 59.5, "MP2": 55.51, "CCSD(T)": 55.7, "ZBL": 60.78, "Kr–C": 61.64, "Molière": 84.72}, {"distance_Å": 1.2, "r²SCAN": 36.95, "LDA": 34.5, "PBE0": 36.68, "ωB97M-V": 36.86, "Hartree–Fock": 40.69, "MP2": 37.04, "CCSD(T)": 37.21, "ZBL": 42.13, "Kr–C": 42.38, "Molière": 57.83}, {"distance_Å": 1.3, "r²SCAN": 24.44, "LDA": 22.47, "PBE0": 24.31, "ωB97M-V": 24.3, "Hartree–Fock": 27.84, "MP2": 24.83, "CCSD(T)": 24.81, "ZBL": 29.67, "Kr–C": 29.46, "Molière": 39.76}, {"distance_Å": 1.4, "r²SCAN": 16.2, "LDA": 14.29, "PBE0": 15.98, "ωB97M-V": 15.87, "Hartree–Fock": 19.2, "MP2": 16.52, "CCSD(T)": 16.39, "ZBL": 21.2, "Kr–C": 20.67, "Molière": 27.49}, {"distance_Å": 1.5, "r²SCAN": 10.86, "LDA": 9.185, "PBE0": 10.71, "ωB97M-V": 10.56, "Hartree–Fock": 13.73, "MP2": 11.26, "CCSD(T)": 11.07, "ZBL": 15.34, "Kr–C": 14.6, "Molière": 19.11}, {"distance_Å": 1.6, "r²SCAN": 7.488, "LDA": 6.027, "PBE0": 7.4, "ωB97M-V": 7.221, "Hartree–Fock": 9.754, "MP2": 7.958, "CCSD(T)": 7.726, "ZBL": 11.24, "Kr–C": 10.38, "Molière": 13.34}, {"distance_Å": 1.8, "r²SCAN": 3.424, "LDA": 2.496, "PBE0": 3.376, "ωB97M-V": 3.368, "Hartree–Fock": 5.244, "MP2": 3.869, "CCSD(T)": 3.669, "ZBL": 6.24, "Kr–C": 5.32, "Molière": 6.578}, {"distance_Å": 2.0, "r²SCAN": 1.295, "LDA": 0.548, "PBE0": 1.256, "ωB97M-V": 1.255, "Hartree–Fock": 3.041, "MP2": 1.747, "CCSD(T)": 1.547, "ZBL": 3.599, "Kr–C": 2.767, "Molière": 3.284}, {"distance_Å": 2.2, "r²SCAN": 0.151, "LDA": -0.506, "PBE0": 0.114, "ωB97M-V": 0.136, "Hartree–Fock": 1.869, "MP2": 0.626, "CCSD(T)": 0.428, "ZBL": 2.143, "Kr–C": 1.455, "Molière": 1.656}, {"distance_Å": 2.4, "r²SCAN": -0.459, "LDA": -1.052, "PBE0": -0.498, "ωB97M-V": -0.453, "Hartree–Fock": 1.216, "MP2": 0.04, "CCSD(T)": -0.158, "ZBL": 1.309, "Kr–C": 0.772, "Molière": 0.842}], "closest_approach": {"about": "The turning point of a head-on collision with that energy in the centre-of-mass frame, by interpolating each method's energies.", "values": [{"energy_eV": 1, "distance_Å": {"r²SCAN": 2.041, "LDA": 1.941, "PBE0": 2.035, "ωB97M-V": 2.036, "MP2": 2.122, "CCSD(T)": 2.083, "ZBL": 2.513, "Kr–C": 2.318, "Molière": 2.349}, "formulas'_errors_in_%_of_r²SCAN's_distance": {"ZBL": 23.1, "Kr–C": 13.6, "Molière": 15.1}, "of_the_methods_but_Hartree–Fock": {"spread_in_%_of_r²SCAN's_distance": 8.8, "against_ZBL": "all stop the atoms closer together"}}, {"energy_eV": 3, "distance_Å": {"r²SCAN": 1.831, "LDA": 1.763, "PBE0": 1.827, "ωB97M-V": 1.827, "Hartree–Fock": 2.005, "MP2": 1.867, "CCSD(T)": 1.85, "ZBL": 2.069, "Kr–C": 1.975, "Molière": 2.026}, "formulas'_errors_in_%_of_r²SCAN's_distance": {"ZBL": 13.0, "Kr–C": 7.9, "Molière": 10.7}, "of_the_methods_but_Hartree–Fock": {"spread_in_%_of_r²SCAN's_distance": 5.7, "against_ZBL": "all stop the atoms closer together"}}, {"energy_eV": 10, "distance_Å": {"r²SCAN": 1.522, "LDA": 1.48, "PBE0": 1.518, "ωB97M-V": 1.514, "Hartree–Fock": 1.592, "MP2": 1.534, "CCSD(T)": 1.528, "ZBL": 1.639, "Kr–C": 1.611, "Molière": 1.681}, "formulas'_errors_in_%_of_r²SCAN's_distance": {"ZBL": 7.7, "Kr–C": 5.9, "Molière": 10.5}, "of_the_methods_but_Hartree–Fock": {"spread_in_%_of_r²SCAN's_distance": 3.5, "against_ZBL": "all stop the atoms closer together"}}, {"energy_eV": 30, "distance_Å": {"r²SCAN": 1.251, "LDA": 1.233, "PBE0": 1.249, "ωB97M-V": 1.25, "Hartree–Fock": 1.28, "MP2": 1.253, "CCSD(T)": 1.253, "ZBL": 1.297, "Kr–C": 1.295, "Molière": 1.376}, "formulas'_errors_in_%_of_r²SCAN's_distance": {"ZBL": 3.7, "Kr–C": 3.6, "Molière": 10.1}, "of_the_methods_but_Hartree–Fock": {"spread_in_%_of_r²SCAN's_distance": 1.6, "against_ZBL": "all stop the atoms closer together"}}, {"energy_eV": 100, "distance_Å": {"r²SCAN": 0.955, "LDA": 0.947, "PBE0": 0.954, "ωB97M-V": 0.955, "Hartree–Fock": 0.966, "MP2": 0.956, "CCSD(T)": 0.956, "ZBL": 0.971, "Kr–C": 0.976, "Molière": 1.057}, "formulas'_errors_in_%_of_r²SCAN's_distance": {"ZBL": 1.7, "Kr–C": 2.2, "Molière": 10.7}, "of_the_methods_but_Hartree–Fock": {"spread_in_%_of_r²SCAN's_distance": 0.9, "against_ZBL": "all stop the atoms closer together"}}, {"energy_eV": 300, "distance_Å": {"r²SCAN": 0.703, "LDA": 0.7, "PBE0": 0.702, "ωB97M-V": 0.702, "Hartree–Fock": 0.704, "MP2": 0.702, "CCSD(T)": 0.702, "ZBL": 0.716, "Kr–C": 0.722, "Molière": 0.786}, "formulas'_errors_in_%_of_r²SCAN's_distance": {"ZBL": 1.9, "Kr–C": 2.7, "Molière": 11.8}, "of_the_methods_but_Hartree–Fock": {"spread_in_%_of_r²SCAN's_distance": 0.4, "against_ZBL": "all stop the atoms closer together"}}, {"energy_eV": 1000, "distance_Å": {"r²SCAN": 0.4907, "LDA": 0.4897, "PBE0": 0.4905, "ωB97M-V": 0.4907, "Hartree–Fock": 0.4914, "MP2": 0.4907, "CCSD(T)": 0.4908, "ZBL": 0.486, "Kr–C": 0.4907, "Molière": 0.521}, "formulas'_errors_in_%_of_r²SCAN's_distance": {"ZBL": -1.0, "Kr–C": 0.0, "Molière": 6.2}, "of_the_methods_but_Hartree–Fock": {"spread_in_%_of_r²SCAN's_distance": 0.2, "against_ZBL": "all stop the atoms farther apart"}}, {"energy_eV": 3000, "distance_Å": {"r²SCAN": 0.3219, "LDA": 0.3215, "PBE0": 0.3219, "ωB97M-V": 0.3219, "Hartree–Fock": 0.3223, "MP2": 0.322, "CCSD(T)": 0.322, "ZBL": 0.3215, "Kr–C": 0.3233, "Molière": 0.3282}, "formulas'_errors_in_%_of_r²SCAN's_distance": {"ZBL": -0.1, "Kr–C": 0.4, "Molière": 1.9}, "of_the_methods_but_Hartree–Fock": {"spread_in_%_of_r²SCAN's_distance": 0.2, "against_ZBL": "they disagree on the sign"}}]}, "momentum_transfer_cross_section": {"about": "The classical scattering integral of 1 − cos θ over the impact area, at that energy in the centre-of-mass frame, by our own quadrature. A calculated curve counts only where it's positive, so the pair's attraction is left out. The nuclear stopping is the energy that the moving atom loses to one at rest, integrated over the impact area, and so is that area times half its loss in a head-on collision. It's for the elements' mean masses, and leaves out electronic stopping.", "values": [{"energy_eV": 100, "area_Å²": {"r²SCAN": 3.43, "LDA": 3.36, "PBE0": 3.42, "ωB97M-V": 3.42, "MP2": 3.42, "CCSD(T)": 3.43, "ZBL": 3.55, "Kr–C": 3.59, "Molière": 4.16}, "formulas'_errors_in_%_of_r²SCAN's_area": {"ZBL": 3.6, "Kr–C": 4.7, "Molière": 21.3}, "nuclear_stopping": {"Na on Tc": {"energy_in_the_laboratory_eV": 123, "eV_Å²": {"r²SCAN": 130.0, "ZBL": 135.0}}, "Tc on Na": {"energy_in_the_laboratory_eV": 526, "eV_Å²": {"r²SCAN": 555.0, "ZBL": 575.0}}}}, {"energy_eV": 300, "area_Å²": {"r²SCAN": 1.94, "LDA": 1.92, "PBE0": 1.94, "ωB97M-V": 1.94, "MP2": 1.94, "CCSD(T)": 1.94, "ZBL": 2.0, "Kr–C": 2.03, "Molière": 2.41}, "formulas'_errors_in_%_of_r²SCAN's_area": {"ZBL": 3.2, "Kr–C": 4.7, "Molière": 24.2}, "nuclear_stopping": {"Na on Tc": {"energy_in_the_laboratory_eV": 370, "eV_Å²": {"r²SCAN": 221.0, "ZBL": 228.0}}, "Tc on Na": {"energy_in_the_laboratory_eV": 1578, "eV_Å²": {"r²SCAN": 942.0, "ZBL": 972.0}}}}, {"energy_eV": 1000, "area_Å²": {"r²SCAN": 0.96, "LDA": 0.955, "PBE0": 0.959, "ωB97M-V": 0.96, "MP2": 0.959, "CCSD(T)": 0.959, "ZBL": 0.966, "Kr–C": 0.984, "Molière": 1.14}, "formulas'_errors_in_%_of_r²SCAN's_area": {"ZBL": 0.7, "Kr–C": 2.5, "Molière": 19.2}, "nuclear_stopping": {"Na on Tc": {"energy_in_the_laboratory_eV": 1235, "eV_Å²": {"r²SCAN": 365.0, "ZBL": 367.0}}, "Tc on Na": {"energy_in_the_laboratory_eV": 5259, "eV_Å²": {"r²SCAN": 1550.0, "ZBL": 1560.0}}}}, {"energy_eV": 3000, "area_Å²": {"r²SCAN": 0.453, "LDA": 0.451, "PBE0": 0.452, "ωB97M-V": 0.453, "MP2": 0.453, "CCSD(T)": 0.453, "ZBL": 0.447, "Kr–C": 0.455, "Molière": 0.492}, "formulas'_errors_in_%_of_r²SCAN's_area": {"ZBL": -1.2, "Kr–C": 0.4, "Molière": 8.7}, "nuclear_stopping": {"Na on Tc": {"energy_in_the_laboratory_eV": 3704, "eV_Å²": {"r²SCAN": 516.0, "ZBL": 510.0}}, "Tc on Na": {"energy_in_the_laboratory_eV": 15776, "eV_Å²": {"r²SCAN": 2200.0, "ZBL": 2170.0}}}}]}, "electronic_states": {"about": "In r²SCAN. The screening is the energy as a share of the bare nuclei's repulsion. The spin is the excess of electrons with one spin over those with the other, or 2S. Where S² is well over S(S + 1), the determinant mixes several spin states, and its spin needn't be the true ground state's. Other methods' spins are given where their lowest configuration's differs. A dipole is positive if the second atom's end is. The next configuration's energy is over the lowest's, and is given only where one that was run lies within 1 eV. It has to differ in its numbers of σ, π, δ or φ electrons, or of doubly filled orbitals.", "values": [{"distance_Å": 0.2, "screening": 0.26, "electrons": "23 σ, 23 π, 8 δ", "spin": 4, "S²": 6.0, "highest_filled_level_eV": -3.45, "dipole_D": -0.66, "spin_in_other_methods": {"LDA": 2, "PBE0": 2, "ωB97M-V": 2}, "next_configuration_eV": 0.0, "starts_tried": 18}, {"distance_Å": 0.25, "screening": 0.201, "electrons": "22 σ, 24 π, 8 δ", "spin": 0, "S²": 0.0, "highest_filled_level_eV": -2.4, "dipole_D": 3.4, "spin_in_other_methods": {"Hartree–Fock": 2}, "next_configuration_eV": 0.63, "starts_tried": 11}, {"distance_Å": 0.3, "screening": 0.157, "electrons": "22 σ, 24 π, 8 δ", "spin": 0, "S²": 0.0, "highest_filled_level_eV": -3.02, "dipole_D": 3.68, "spin_in_other_methods": {"Hartree–Fock": 2}, "starts_tried": 11}, {"distance_Å": 0.35, "screening": 0.125, "electrons": "22 σ, 24 π, 8 δ", "spin": 0, "S²": 0.0, "highest_filled_level_eV": -3.17, "dipole_D": 4.73, "spin_in_other_methods": {"Hartree–Fock": 2}, "next_configuration_eV": 0.9, "starts_tried": 10}, {"distance_Å": 0.4, "screening": 0.103, "electrons": "22 σ, 24 π, 8 δ", "spin": 0, "S²": 0.0, "highest_filled_level_eV": -3.08, "dipole_D": 5.83, "spin_in_other_methods": {"Hartree–Fock": 2}, "next_configuration_eV": 0.1, "starts_tried": 14}, {"distance_Å": 0.45, "screening": 0.0849, "electrons": "23 σ, 23 π, 8 δ", "spin": 2, "S²": 2.01, "highest_filled_level_eV": -4.29, "dipole_D": 0.09, "starts_tried": 18}, {"distance_Å": 0.5, "screening": 0.0693, "electrons": "24 σ, 22 π, 8 δ", "spin": 2, "S²": 2.35, "highest_filled_level_eV": -5.0, "dipole_D": 0.83, "next_configuration_eV": 1.0, "starts_tried": 13}, {"distance_Å": 0.6, "screening": 0.0456, "electrons": "24 σ, 22 π, 8 δ", "spin": 2, "S²": 2.28, "highest_filled_level_eV": -5.14, "dipole_D": 1.69, "starts_tried": 13}, {"distance_Å": 0.7, "screening": 0.0312, "electrons": "24 σ, 22 π, 8 δ", "spin": 2, "S²": 2.22, "highest_filled_level_eV": -4.89, "dipole_D": 1.29, "starts_tried": 14}, {"distance_Å": 0.8, "screening": 0.0225, "electrons": "24 σ, 22 π, 8 δ", "spin": 2, "S²": 2.04, "highest_filled_level_eV": -4.34, "dipole_D": -0.44, "spin_in_other_methods": {"MP2": 0}, "next_configuration_eV": 0.7, "starts_tried": 18}, {"distance_Å": 0.9, "screening": 0.0166, "electrons": "24 σ, 22 π, 8 δ", "spin": 2, "S²": 2.07, "highest_filled_level_eV": -3.87, "dipole_D": -1.6, "starts_tried": 18}, {"distance_Å": 1.0, "screening": 0.0122, "electrons": "24 σ, 22 π, 8 δ", "spin": 2, "S²": 2.04, "highest_filled_level_eV": -4.34, "dipole_D": -1.7, "starts_tried": 16}, {"distance_Å": 1.1, "screening": 0.00894, "electrons": "24 σ, 22 π, 8 δ", "spin": 2, "S²": 2.02, "highest_filled_level_eV": -3.98, "dipole_D": -1.73, "starts_tried": 17}, {"distance_Å": 1.2, "screening": 0.00651, "electrons": "24 σ, 22 π, 8 δ", "spin": 2, "S²": 2.01, "highest_filled_level_eV": -3.44, "dipole_D": -1.73, "next_configuration_eV": 0.06, "starts_tried": 20}, {"distance_Å": 1.3, "screening": 0.00467, "electrons": "24 σ, 23 π, 7 δ", "spin": 2, "S²": 2.03, "highest_filled_level_eV": -3.51, "dipole_D": -1.96, "next_configuration_eV": 0.21, "starts_tried": 22}, {"distance_Å": 1.4, "screening": 0.00333, "electrons": "24 σ, 24 π, 6 δ", "spin": 2, "S²": 2.13, "highest_filled_level_eV": -3.73, "dipole_D": -1.83, "next_configuration_eV": 0.22, "starts_tried": 22}, {"distance_Å": 1.5, "screening": 0.00239, "electrons": "24 σ, 24 π, 6 δ", "spin": 2, "S²": 2.19, "highest_filled_level_eV": -3.87, "dipole_D": -1.72, "next_configuration_eV": 0.45, "starts_tried": 17}, {"distance_Å": 1.6, "screening": 0.00176, "electrons": "24 σ, 24 π, 6 δ", "spin": 2, "S²": 2.3, "highest_filled_level_eV": -3.84, "dipole_D": -1.69, "spin_in_other_methods": {"Hartree–Fock": 4}, "next_configuration_eV": 0.26, "starts_tried": 23}, {"distance_Å": 1.8, "screening": 0.000905, "electrons": "25 σ, 23 π, 6 δ", "spin": 4, "S²": 6.15, "highest_filled_level_eV": -3.93, "dipole_D": -2.52, "next_configuration_eV": 0.41, "starts_tried": 22}, {"distance_Å": 2.0, "screening": 0.00038, "electrons": "25 σ, 23 π, 6 δ", "spin": 4, "S²": 6.17, "highest_filled_level_eV": -3.75, "dipole_D": -2.43, "next_configuration_eV": 0.5, "starts_tried": 24}, {"distance_Å": 2.2, "screening": 4.87e-05, "electrons": "25 σ, 23 π, 6 δ", "spin": 4, "S²": 6.18, "highest_filled_level_eV": -3.41, "dipole_D": -2.59, "next_configuration_eV": 0.33, "starts_tried": 21}, {"distance_Å": 2.4, "screening": -0.000162, "electrons": "25 σ, 23 π, 6 δ", "spin": 4, "S²": 6.2, "highest_filled_level_eV": -3.12, "dipole_D": -2.86, "next_configuration_eV": 0.22, "starts_tried": 22}]}, "convergence_with_the_basis": [{"distance_Å": 0.3, "r²SCAN_eV": {"double_zeta": 3582.7, "triple_zeta": 3560.9, "quadruple_zeta": 3558.8}, "triple_over_quadruple_in_%": 0.1}, {"distance_Å": 0.7, "r²SCAN_eV": {"double_zeta": 306.6, "triple_zeta": 304.0, "quadruple_zeta": 303.5}, "triple_over_quadruple_in_%": 0.2}, {"distance_Å": 1.3, "r²SCAN_eV": {"double_zeta": 24.74, "triple_zeta": 24.44, "quadruple_zeta": 24.4}, "triple_over_quadruple_in_%": 0.2}, {"distance_Å": 1.8, "r²SCAN_eV": {"double_zeta": 3.42, "triple_zeta": 3.424, "quadruple_zeta": 3.42}, "triple_over_quadruple_in_%": 0.1}], "against_VASP": {"about": "How close VASP's PAW files can come. These are other runs than those above: r²SCAN without spin and with Fermi smearing of 0.3 eV, for the pair and its atoms, so that both codes treat spin and occupations alike. The values are free energies. VASP had its PBE-made files, a cubic box of 11 Å and the stated cutoff. Its error is against PySCF with all electrons, and includes those of its frozen cores, its overlapping spheres, its cutoff and its box, and that of PySCF's basis. The box's reached 3.5% in tests with Cs, at 3 eV. VASP's error is given as a percentage only where the all-electron repulsion is over 3 eV. A null is a run that didn't converge or finish, as VASP's may not where its spheres overlap far.", "values": [{"distance_Å": 0.8, "all_electrons_eV": 189.2, "VASP_eV": {"Na and Tc at 400 eV": -7.905, "Na_pv and Tc_pv at 400 eV": 151.6, "Na_sv_GW and Tc_sv_GW at 900 eV": 274.4}, "error_in_%": {"Na and Tc at 400 eV": -104.2, "Na_pv and Tc_pv at 400 eV": -19.9, "Na_sv_GW and Tc_sv_GW at 900 eV": 45.0}}, {"distance_Å": 0.9, "all_electrons_eV": 123.4, "VASP_eV": {"Na and Tc at 400 eV": -5.971, "Na_pv and Tc_pv at 400 eV": 84.57, "Na_sv_GW and Tc_sv_GW at 900 eV": 163.1}, "error_in_%": {"Na and Tc at 400 eV": -104.8, "Na_pv and Tc_pv at 400 eV": -31.5, "Na_sv_GW and Tc_sv_GW at 900 eV": 32.1}}, {"distance_Å": 1.0, "all_electrons_eV": 81.39, "VASP_eV": {"Na and Tc at 400 eV": -2.592, "Na_pv and Tc_pv at 400 eV": 47.73, "Na_sv_GW and Tc_sv_GW at 900 eV": 96.98}, "error_in_%": {"Na and Tc at 400 eV": -103.2, "Na_pv and Tc_pv at 400 eV": -41.4, "Na_sv_GW and Tc_sv_GW at 900 eV": 19.2}}, {"distance_Å": 1.1, "all_electrons_eV": 53.44, "VASP_eV": {"Na and Tc at 400 eV": 0.79, "Na_pv and Tc_pv at 400 eV": 28.89, "Na_sv_GW and Tc_sv_GW at 900 eV": 58.7}, "error_in_%": {"Na and Tc at 400 eV": -98.5, "Na_pv and Tc_pv at 400 eV": -45.9, "Na_sv_GW and Tc_sv_GW at 900 eV": 9.9}}, {"distance_Å": 1.2, "all_electrons_eV": 34.65, "VASP_eV": {"Na and Tc at 400 eV": 3.084, "Na_pv and Tc_pv at 400 eV": 19.32, "Na_sv_GW and Tc_sv_GW at 900 eV": 36.36}, "error_in_%": {"Na and Tc at 400 eV": -91.1, "Na_pv and Tc_pv at 400 eV": -44.2, "Na_sv_GW and Tc_sv_GW at 900 eV": 5.0}}, {"distance_Å": 1.3, "all_electrons_eV": 22.11, "VASP_eV": {"Na and Tc at 400 eV": 3.959, "Na_pv and Tc_pv at 400 eV": 13.99, "Na_sv_GW and Tc_sv_GW at 900 eV": 22.8}, "error_in_%": {"Na and Tc at 400 eV": -82.1, "Na_pv and Tc_pv at 400 eV": -36.7, "Na_sv_GW and Tc_sv_GW at 900 eV": 3.1}}, {"distance_Å": 1.4, "all_electrons_eV": 13.95, "VASP_eV": {"Na and Tc at 400 eV": 3.829, "Na_pv and Tc_pv at 400 eV": 10.43, "Na_sv_GW and Tc_sv_GW at 900 eV": 14.41}, "error_in_%": {"Na and Tc at 400 eV": -72.5, "Na_pv and Tc_pv at 400 eV": -25.2, "Na_sv_GW and Tc_sv_GW at 900 eV": 3.3}}, {"distance_Å": 1.5, "all_electrons_eV": 8.749, "VASP_eV": {"Na and Tc at 400 eV": 3.216, "Na_pv and Tc_pv at 400 eV": 7.62, "Na_sv_GW and Tc_sv_GW at 900 eV": 9.187}, "error_in_%": {"Na and Tc at 400 eV": -63.2, "Na_pv and Tc_pv at 400 eV": -12.9, "Na_sv_GW and Tc_sv_GW at 900 eV": 5.0}}, {"distance_Å": 1.6, "all_electrons_eV": 5.476, "VASP_eV": {"Na and Tc at 400 eV": 2.463, "Na_pv and Tc_pv at 400 eV": 5.312, "Na_sv_GW and Tc_sv_GW at 900 eV": 5.891}, "error_in_%": {"Na and Tc at 400 eV": -55.0, "Na_pv and Tc_pv at 400 eV": -3.0, "Na_sv_GW and Tc_sv_GW at 900 eV": 7.6}}, {"distance_Å": 1.8, "all_electrons_eV": 2.058, "VASP_eV": {"Na and Tc at 400 eV": 1.152, "Na_pv and Tc_pv at 400 eV": 2.129, "Na_sv_GW and Tc_sv_GW at 900 eV": 2.31}}, {"distance_Å": 2.0, "all_electrons_eV": 0.416, "VASP_eV": {"Na and Tc at 400 eV": 0.145, "Na_pv and Tc_pv at 400 eV": 0.428, "Na_sv_GW and Tc_sv_GW at 900 eV": 0.545}}]}, "notes_on_the_results": {"doubts": ["r²SCAN's lowest free Tc atom has a hybrid of s and dz², where Hartree–Fock's and CCSD(T)'s is d⁵s². So their curves end in unlike atoms, and r²SCAN's last few eV are less sure, as are the formulas' errors against them.", "At 0.8, 2, 2.2, 2.4 Å a coupled-cluster amplitude is over 0.25, so one determinant describes the pair poorly, and MP2 and CCSD(T) are less sure there."]}, "run_times": ["a free atom's levels in PySCF, in r²SCAN and then Hartree–Fock, to choose its frozen core, 2 runs (1 atoms): 3 to 6 s each on 16 vCPUs (AMD EPYC).", "all-electron runs of a free atom in PySCF: a search of its configurations in r²SCAN, and then LDA, PBE0, ωB97M-V, Hartree–Fock, MP2 and CCSD(T), 2 runs (1 atoms): 14 to 303 s each on 16 vCPUs (AMD EPYC).", "all-electron runs of the pair at each distance in PySCF: a search of its configurations in r²SCAN, and then LDA, PBE0, ωB97M-V, Hartree–Fock, MP2 and CCSD(T) (2 atoms): 3,661 s on 32 vCPUs (AMD EPYC).", "a search of the pair's configurations, in all-electron Hartree–Fock in PySCF (2 atoms): 1,058 s on 16 vCPUs (AMD EPYC).", "all-electron runs of a free atom in PySCF, from each high-spin filling of its s and d orbitals: r²SCAN, LDA, PBE0, ωB97M-V, Hartree–Fock, MP2 and CCSD(T) (1 atoms): 911 s on 16 vCPUs (AMD EPYC).", "all-electron runs of the pair in PySCF, in each method, from its free atoms' Hartree–Fock orbitals (2 atoms): 1,232 s on 16 vCPUs (AMD EPYC).", "all-electron r²SCAN single points without spin in PySCF, of the pair and its atoms (2 atoms): 90 s on 16 vCPUs (AMD EPYC)."]}